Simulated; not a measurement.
{"formula": "Y2TiIr4P3", "space_group": "P-4m2", "property": "Mössbauer parameters", "of": {"nucleus": "193Ir"}, "method": {"name": "r²SCAN", "program": "dft", "known_error": "These runs use's own PAW data, which differ from the ground state's."}, "notes": ["Spin–orbit coupling is left out, which can move the gradients at and beside Ir. In our tests it moved some heavy elements' by next to nothing, and Bi's in Bi₂Se₃ by over half."], "structure": {"cell": {"a": 3.982, "c": 10.379}, "sites": [["Y", "2g", 0, 0.5, 0.2651], ["Ti", "1a", 0, 0, 0], ["Ir", "1c", 0.5, 0.5, 0.5], ["Ir", "1d", 0, 0, 0.5], ["Ir", "2g", 0, 0.5, 0.8573], ["P", "1b", 0.5, 0.5, 0], ["P", "2g", 0, 0.5, 0.6352]], "relaxed_in": "r²SCAN", "starting_structure": "a calculated one from the Alexandria database"}, "values": {"sites": {"Ir1": {"isomer_shift_mm_per_s": -0.76, "quadrupole_splitting_mm_per_s": -1.45, "Vzz_1e21_V_per_m2": -9.39, "asymmetry": 0, "Vzz_axis": "along c"}, "Ir2": {"isomer_shift_mm_per_s": -0.81, "quadrupole_splitting_mm_per_s": -0.46, "Vzz_1e21_V_per_m2": -2.97, "asymmetry": 0, "Vzz_axis": "along c"}, "Ir3": {"isomer_shift_mm_per_s": 0.96, "quadrupole_splitting_mm_per_s": 4.46, "Vzz_1e21_V_per_m2": 28.9, "asymmetry": 0.01, "Vzz_axis": "at right angles to c"}}, "mean_isomer_shift_mm_per_s": 0.09}, "ground_state": {"method": "r²SCAN", "program": "dft", "energy_above_hull_meV_per_atom": 95, "magnetic_order": "none"}, "notes_on_the_results": {"notes": ["The parameters are for atoms at rest. Velocities are for the γ ray of 73 keV. The splitting has the sign of eQVzz, for the ground level's tabulated quadrupole moment Q of +751 mb (Stone, IAEA, INDC(NDS)-0833, 2021). A site's number counts its element's sites in the structure's order.", "By Löwdin's projections in the DFT code, Ir1's d orbitals hold 8.09 electrons, and dxy + dx²−y² − (dxz + dyz)/2 − dz² is −0.14, with z along the axis of Vzz; Ir2's d orbitals hold 8.08 electrons, and dxy + dx²−y² − (dxz + dyz)/2 − dz² is −0.12, with z along the axis of Vzz; Ir3's d orbitals hold 8.09 electrons, and dxy + dx²−y² − (dxz + dyz)/2 − dz² is −0.03, with z along the axis of Vzz. These counts move charge from anions to cations, so they compare only between sites with like neighbours, and to about 0.03 electron. A positive imbalance makes Vzz more positive, but uneven p orbitals, which aren't counted, often outweigh it.", "The isomer shift is against Ir metal, from the density at the nucleus by a straight line that is fitted to the measured shifts of 7 sites. So few sites make the known error itself unsure, and five of them are complex ions, which we calculated in salts of our own choice."]}, "run_times": {"this_property": ["r²SCAN single point with electric field gradients (10 atoms, 2,420 k-points): 67 s on 4 vCPUs (Intel Xeon).", "r²SCAN single point with electric field gradients on a coarser k-mesh as a check (10 atoms, 1,152 k-points): 39 s on 4 vCPUs (Intel Xeon).", "r²SCAN single point (10 atoms, 588 k-points): 48 s on 4 vCPUs (Intel Xeon).", "Together these used 10 vCPU-minutes."]}}